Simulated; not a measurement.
{"formula": "K2USnSe4", "space_group": "P2/m", "property": "orbital make-up of the electronic states", "method": {"name": "r²SCAN+rVV10, with Löwdin's projections of the states", "program": "our DFT code", "known_error": "In our tests on 61 crystals, our DFT code and VASP agreed within 0.05 eV on a centre and 1 point on a share nine times in ten, but another choice of orbitals often changes a share by 10 to 60% of itself, and typically moves a centre by 0.1 eV, or by 0.3 for an early metal's d and 0.7 for a metal's p."}, "notes": ["Our DFT code projects the states on free atoms' orbitals, made orthogonal by Löwdin's method, and our own script averages over energy, so counts and shares are approximate.", "A shell's centre is the mean energy of the middle 80% of its filled states, over all its element's atoms, and its marks are the means around their 10% and 90% points. Its count includes its share of the bonds, so a formally empty shell has one too.", "Energies are from the valence-band top, and states are counted down to −12 eV, or −17 for K 3p, U 6d, Sn 5s, Sn 5p and Se 4p. A shell may have gaps between its marks, so its centre is a mean and needn't be a level. Weight in a distant band can pull a mark far out, and the centre too.", "In reality the 5f states of U are much changed by spin–orbit coupling and by correlation, which are left out, so their figures are only a rough guide.", "The shares of the highest filled and the lowest empty state are means over any states that are degenerate with them. Those within 0.3 eV can differ, since a flatter band nearby can outweigh that state.", "The rest of the states lies in shells that aren't named, such as most elements' outer s, or in no orbital, as between the atoms. Most metals' empty p shells aren't projected on, so their neighbours' counts and shares take in part of that weight.", "The d shell of U is wide enough to take in part of the neighbours' states, so its weight in the filled states can be too high.", "These states are calculated without spin–orbit coupling, which would split Se 4p and Sn 5p.", "The remaining notes are on the crystal's structure and ground state.", "A partly filled 5f shell has several states in r²SCAN, and a calculation can end in one that is up to 0.1 eV per atom above the lowest, with another gap and another ranking of the magnetic orders.", "The ground state's moments on uranium are the spins alone, without the orbital moments that spin–orbit coupling brings. The real moments on uranium, and their order, may be quite different, or they may vanish.", "r²SCAN puts the filled 5f levels of uranium too high and the empty ones too low, so the real gap may be much wider than r²SCAN's.", "With spin–orbit coupling a gap in r²SCAN+rVV10 is usually too narrow, so it needn't be nearer the real one than the gap without.", "r²SCAN+rVV10 can choose the wrong magnetic order, or give one to a crystal that really has none."], "values": {"filled_shells": {"K 3p": {"electrons_per_atom": 6.0, "centre_eV": -14.17, "lower_mark_eV": -14.4, "upper_mark_eV": -13.8}, "U 6d": {"electrons_per_atom": 2.3, "centre_eV": null, "lower_mark_eV": null, "upper_mark_eV": -1.3}, "U 5f": {"electrons_per_atom": 2.9, "centre_eV": -0.79, "lower_mark_eV": -2.2, "upper_mark_eV": -0.2}, "Sn 5s": {"electrons_per_atom": 1.9, "centre_eV": -5.42, "lower_mark_eV": -8.1, "upper_mark_eV": -0.5}, "Sn 5p": {"electrons_per_atom": 1.7, "centre_eV": null, "lower_mark_eV": null, "upper_mark_eV": -2.3}, "Se 4p": {"electrons_per_atom": 4.7, "centre_eV": -2.54, "lower_mark_eV": -4.0, "upper_mark_eV": -1.4}}, "shares_within_0.3_eV_of_the_valence_band_top_percent": {"U 5f": 75, "Se 4p": 17, "Sn 5s": 3, "U 6d": 3, "Sn 5p": 1, "the rest": 2}, "shares_within_0.3_eV_of_the_conduction_band_bottom_percent": {"U 5f": 83, "Se 4p": 12, "Sn 5p": 1, "Sn 5s": 1, "the rest": 3}, "shares_of_the_highest_filled_state_percent": {"U 5f": 82, "Se 4p": 18, "the rest": 1}, "shares_of_the_lowest_empty_state_percent": {"U 5f": 82, "Se 4p": 12, "the rest": 5}}, "structure": {"cell": {"a": 7.511, "b": 4.288, "c": 7.8, "beta": 107.84}, "sites": [["K", "1a", 0, 0, 0], ["K", "1e", 0.5, 0.5, 0], ["U", "1f", 0, 0.5, 0.5], ["Sn", "1g", 0.5, 0, 0.5], ["Se", "2m", 0.2252, 0, 0.7076], ["Se", "2n", 0.2445, 0.5, 0.2916]], "relaxed_in": "r²SCAN+rVV10", "starting_structure": "a calculated one from the Alexandria database"}, "ground_state": {"method": "r²SCAN+rVV10", "program": "our DFT code", "energy_above_hull_meV_per_atom": 6, "magnetic_order": "antiferromagnetic"}, "notes_on_the_results": {"notes": ["Part of U 6d lies far down, among the s bands, which pull its lower mark down to −12.7 eV, and can pull its centre too, which comes out at −4.24 eV, so neither is given as a value.", "Part of Sn 5p lies far down, among the s bands, which pull its lower mark down to −11.8 eV, and can pull its centre too, which comes out at −4.11 eV, so neither is given as a value.", "The highest energy at which K 3p holds most of the states is −13.89 eV, and the next band begins 0.45 eV above that."]}, "run_times": {"this_property": ["Our DFT code, r²SCAN+rVV10 single point with density of states (16 atoms, 84 k-points, 416-point k-mesh for the density of states, spin-polarised): 7.9 min on 16 vCPUs (Intel Xeon)."]}}